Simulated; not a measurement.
{"formula": "GaAlP2", "space_group": "P-4m2", "property": "point defect", "of": {"defect": "P on Ga's site"}, "method": {"name": "r²SCAN supercell at one k-point, searched from several starting structures in PBEsol, corrected for its size, and set against HSE06's band edges", "program": "VASP 6.6.1, with our DFT code for the band edges and the permittivity, and pydefect 0.10.1 for the correction", "known_error": "This sort of defect wasn't checked systematically, but donors' levels deeper than 0.1 eV were 0.4 eV from measured ones on average, and anion vacancies' 0.6 eV; formation energies were 0.5 eV off for Schottky and Frenkel pairs, nearly all in halides, and a like calculation of neutral oxygen vacancies was 0.8 eV off."}, "notes": ["Charges from +2 to −2 were calculated, in a supercell of 48 atoms whose images lie 10.2 Å apart. There, at one mean-value k-point, away from Γ, VASP relaxed 17 defect structures with PBEsol, and then, with r²SCAN, the best at each charge that the defect held. A relaxation stops, often at its first step in the second functional, once it is predicted to gain under 4 meV more in the first or 8 meV in the second, and that gain is counted. One that runs out of steps may have up to 50 meV left. The size correction (after Kumagai and Oba) uses a static permittivity of 10.4 to 10.5 by axis.", "Only the nearest neighbours are listed, so longer bonds may be left out.", "The remaining notes are on the crystal's structure and ground state.", "The gap in r²SCAN is typically 20 to 30% too narrow, by our tests."], "caution": "Some of these results are doubtful; see the notes after them.", "values": {"host_band_gap_eV": 2.29, "stable_charges": [2, 1, 0, -1], "transition_levels": [{"charges": "+2/+1", "above_valence_band_eV": 1.04, "below_conduction_band_eV": 1.25}, {"charges": "+1/0", "above_valence_band_eV": 1.4, "below_conduction_band_eV": 0.89}, {"charges": "0/-1", "above_valence_band_eV": 2.11, "below_conduction_band_eV": 0.17}], "formation_energy_with_fermi_level_at_valence_band_top_eV": {"+2": -0.49, "+1": 0.55, "0": 1.94, "-1": 4.05, "-2": 6.6}, "formation_energy_with_fermi_level_in_mid_gap_eV": 1.69, "growth_for_these_energies": {"favours_the_defect": "most", "chemical_potentials_from_elements_at_0_K_eV": {"P": 0.0, "Ga": -1.05}, "in_equilibrium_with": ["elemental P", "solid AlP from the Materials Project"]}, "opposite_growth": {"chemical_potentials_from_elements_at_0_K_eV": {"P": -1.05, "Ga": 0.0}, "in_equilibrium_with": ["elemental Ga", "solid AlP from the Materials Project"], "adds_to_formation_energy_eV": 2.1}, "unpaired_electrons": {"+2": 0, "+1": 1, "0": 0, "-1": 1}, "capture_of_a_carrier": {"charge_before": 2, "captures": "electron", "zero_phonon_line_eV": 1.25, "relaxation_energy_eV": 0.29, "mean_phonon_energy_meV": 37, "huang_rhys_factor": 7.9, "classical_barrier_to_nonradiative_capture_eV": 0.79, "emission_peak_if_radiative_eV": 0.96, "emission_width_at_300_K_eV": 0.31}}, "structure": {"cell": {"a": 3.867, "c": 5.464}, "sites": [["Ga", "1a", 0, 0, 0], ["Al", "1c", 0.5, 0.5, 0.5], ["P", "2g", 0, 0.5, 0.2501]], "relaxed_in": "r²SCAN", "starting_structure": "a calculated one from the Materials Project"}, "ground_state": {"method": "r²SCAN", "program": "our DFT code", "energy_above_hull_meV_per_atom": 4, "magnetic_order": "none"}, "notes_on_the_results": {"notes": ["Aligned by the mean electrostatic potential, HSE06's valence-band top lies 0.29 eV below r²SCAN's, and its conduction-band bottom 0.11 eV above r²SCAN's, whose gap is 1.89 eV with the supercell's settings. Unless it is said below, a deep level stays put while those edges move, so its depth changes by that edge's shift.", "At a charge of +2, it has 4 P at 2.24 Å, where Ga had 4 P at 2.37 Å. At a charge of +1, with one unpaired electron and 73% of the atoms' spin on four P, it has 4 P at 2.29 to 2.36 Å, where Ga had 4 P at 2.37 Å. At a charge of 0, it has 3 P at 2.23 Å, where Ga had 4 P at 2.37 Å (of which 1 P is now 3.53 Å away), and lies 1.2 Å off the site. At a charge of −1, with one unpaired electron and 70% of the atoms' spin on three P, it has 3 P at 2.27 to 2.33 Å, where Ga had 4 P at 2.37 Å (of which 1 P is now 3.30 Å away), and lies 1.0 Å off the site.", "These energies put the crystal 4 meV per atom above its competing phases of other formulas, which is within the functional's error, so it is taken as level with them, which narrows the chemical potentials' range or fixes them.", "At a charge of +2 the defect can capture an electron from the conduction-band bottom, which frees 1.25 eV. The atoms then move, by 1.7 amu^½ Å in mass-weighted distance, and give 0.29 eV to phonons, so the emission peaks at 0.96 eV. Of that relaxation, 0.05 eV is the correction for the cell's size, mostly for the ions' polarisation beyond it. The motion and its forces are only those within the cell. By the forces that set off that motion, the phonons' mean energy is 37 meV, and so the Huang–Rhys factor is 7.9. That makes the band 0.24 eV wide at half its height in the cold, and 0.31 eV at 300 K. The two states' parabolas cross 0.79 eV up, which is the classical barrier to capture without light. Any error in HSE06's gap passes into these energies. Stiff modes rule the phonons' mean energy, so the Huang–Rhys factor is a lower bound. In our tests in GaN, this method's emission peaks were 0.15 to 0.9 eV too low.", "With the Fermi level less than 0.25 eV above the valence-band top its energy is below zero, so it would form until it had pushed the Fermi level back.", "Another form of this crystal is 1 meV per atom lower, so this one may be unstable to a distortion that this supercell can't hold."]}, "run_times": {"this_property": ["Our DFT code, r²SCAN single point (4 atoms, 108 k-points): 3 s on 4 vCPUs (AMD EPYC 9R45).", "Our DFT code, HSE06 single point with band energies (4 atoms, 108 k-points, bands at 1 k-point): 12 s on 16 vCPUs (Intel Xeon).", "Our DFT code, r²SCAN single point with band energies (4 atoms, 216 k-points, bands at 4 k-points): 5 s on 4 vCPUs (Intel Xeon 6975P-C).", "Our DFT code, r²SCAN DFPT Γ-point phonons, permittivity and Born charges with their ground state (4 atoms, 245 k-points, 700-point k-mesh for the density and further k-points of its own for the field's response): 22 s on 4 vCPUs (Intel Xeon 6975P-C).", "pydefect, finite-size charge corrections, 19 runs: 1 to 3 s each on 4 vCPUs (AMD EPYC), summing to 40 s.", "Its runs, timed or not, include those on the perfect crystal, and any on an element, but not those behind its hull of competing phases."]}}